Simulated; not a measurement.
{"formula": "CsLiLaCl5", "space_group": "C2/c", "property": "band gap", "method": {"name": "HSE06, without phonons or spin–orbit coupling, but for the values that name the coupling", "program": "dft"}, "structure": {"cell": {"a": 8.963, "b": 12.444, "c": 10.189, "beta": 110.49}, "sites": [["Cs", "4e", 0, 0.3546, 0.25], ["Li", "4e", 0, 0.6887, 0.25], ["La", "4a", 0, 0, 0], ["Cl", "4e", 0, 0.0869, 0.25], ["Cl", "8f", 0.105, 0.2024, 0.6113], ["Cl", "8f", 0.1887, 0.4233, 0.929]], "relaxed_in": "r²SCAN+rVV10", "starting_structure": "a calculated one from the Alexandria database"}, "values": {"band_gap_eV": 6.29, "gap_type": "direct", "valence_top_at": "Γ", "conduction_bottom_at": "Γ", "least_direct_gap_eV": 6.29, "band_gap_with_spin_orbit_eV": 6.19}, "ground_state": {"method": "r²SCAN+rVV10", "program": "dft", "energy_above_hull_meV_per_atom": 89, "band_gap_eV": 5.11, "magnetic_order": "none"}, "notes_on_the_results": {"notes": ["The gap with spin–orbit coupling is HSE06's, less the 0.10 eV that the coupling takes from the gap in r²SCAN on this structure."], "on_the_method": {"known_error": "In our tests on 19 halides to which it gave over 6 eV, HSE06 was 2 eV narrower than the measured gap on average."}}, "run_times": {"this_property": ["HSE06 single point with band energies (16 atoms, 12 k-points, bands at 6 k-points): 11 s on 16 vCPUs (AMD EPYC).", "r²SCAN single point (16 atoms, 3×3×3 k-mesh): 11 s on 4 vCPUs (Intel Xeon).", "r²SCAN single point (16 atoms, 84 k-points): 15 s on 16 vCPUs (Intel Xeon).", "r²SCAN single point with band energies, 2 runs (16 atoms, 3×3×3 k-mesh): 11 s (bands at 51 k-points) and 19 s (bands at 34 k-points) on 16 vCPUs (Intel Xeon).", "r²SCAN+SOC single point with band energies (16 atoms, 3×3×3 k-mesh, with a search for the band edges over many further k-points): 22 s on 16 vCPUs (Intel Xeon).", "Together these used 22 vCPU-minutes.", "Of these, the runs added for a study of the band edges with spin–orbit coupling (methods run: r²SCAN, r²SCAN+SOC) used 19 vCPU-minutes.", "A calculation may also rest on runs that weren't added for it."]}}